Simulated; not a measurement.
{"formula": "HfMo", "space_group": "Imma", "property": "relaxed structure and formation energy", "method": {"name": "r²SCAN", "program": "dft", "known_error": "On alloys and other crystals with few anions or none in our tests, it missed measured formation enthalpies by 0.05 eV per atom and volumes by 1.5% on average. Its competing phases and elements may have used any of our builds. Put on one zero, their energies agreed within 0.13 meV per atom in nine of ten, but about one magnetic run in fifty ended in another state."}, "notes": ["A learned potential took the relaxation's first steps, and DFT finished it. No distortion of lower symmetry was looked for, except any that an order of spins or orbitals brings, so the crystal may be unstable against one.", "The values with spin–orbit coupling rest on a further run, with no atom moved. All the others leave it out.", "The hull is built from a list of measured and predicted phases of these elements, in the same method. Most of those were relaxed by a learned potential and then loosely by DFT, which in a few left the potential's cell as it was.", "In our tests the cohesive energies of 22 transition metals missed by 0.4 eV per atom on average, and a compound carries its elements' errors in proportion.", "The states at the Fermi level are averaged over about 0.1 eV.", "The formation energy is relative to hcp Hf and bcc Mo."], "values": {"formation_energy_eV_per_atom": -0.077, "energy_above_hull_meV_per_atom": 47, "cohesive_energy_eV_per_atom": 6.07, "band_gap_eV": 0.0, "states_at_fermi_level_per_eV_per_atom": 0.83, "unenhanced_sommerfeld_coefficient_mJ_per_K2_per_mol_of_atoms": 1.97, "density_g_per_cm3": 12.37, "volume_Å3_per_atom": 18.41, "magnetic_order": "none", "formation_energy_with_spin_orbit_eV_per_atom": -0.083, "band_gap_with_spin_orbit_eV": 0.0, "states_at_fermi_level_with_spin_orbit_per_eV_per_atom": 0.83, "dimensions_of_bonding": 3, "is_polar": false, "nearest_neighbours_Å": {"Mo–Mo": 2.6, "Hf–Mo": 2.89}, "neighbours": {"Hf": "8 Mo (4 at 2.89, 2 at 2.95 and 2 at 3.29 Å) and 6 Hf (2 at 3.06, 2 at 3.20 and 2 at 3.29 Å)", "Mo": "4 Mo (2 at 2.60 and 2 at 3.29 Å) and 8 Hf (4 at 2.89, 2 at 2.95 and 2 at 3.29 Å)"}, "lowest_mixture_of_other_formulas": [{"formula": "HfMo2", "space_group": "Fd-3m", "share_of_atoms": 0.75, "formation_energy_eV_per_atom": -0.166, "structure_is_from": "the Materials Project"}, {"formula": "Hf", "share_of_atoms": 0.25}], "energy_above_that_mixture_meV_per_atom": 47}, "structure": {"cell": {"a": 3.295, "b": 4.707, "c": 9.5}, "sites": [["Hf", "4e", 0, 0.25, 0.1141], ["Mo", "4e", 0, 0.25, 0.6439]], "relaxed_in": "r²SCAN", "before_relaxation": {"source": "a calculated one from the Alexandria database", "space_group": "Imma", "cell": {"a": 3.3, "b": 4.705, "c": 9.539}, "sites": [["Hf", "4e", 0, 0.25, 0.1147], ["Mo", "4e", 0, 0.25, 0.6426]]}}, "notes_on_the_results": {"notes": ["Another structure of this formula, one from the Materials Project in space group Cmmm, lies 185 meV per atom above the crystal.", "No lower state came from starting with parallel or opposed spins."]}, "run_times": {"relaxation_and_ground_state": ["The learned potential PET-MAD, first guess at the structure, which DFT may not use (4 atoms): 11 s on 4 vCPUs (AMD EPYC).", "r²SCAN single point, 16 runs: from 5 s (4 atoms, 432 k-points, light settings) to 30 s (8 atoms, 240 k-points, spin-polarised, light settings) on 4 vCPUs (AMD EPYC), summing to 3.4 min.", "r²SCAN relaxation (4 atoms, 480 k-points, 6 steps): 11 s on 4 vCPUs (AMD EPYC).", "r²SCAN relaxation (4 atoms, 2,880 k-points, 6 steps): 12 s on 16 vCPUs (AMD EPYC).", "r²SCAN single point with band energies (4 atoms, 648 k-points, bands at 438 k-points): 12 s on 4 vCPUs (AMD EPYC).", "r²SCAN single point with density of states (4 atoms, 2,000 k-points): 18 s on 4 vCPUs (AMD EPYC).", "r²SCAN+SOC single point with density of states (4 atoms, 2,000 k-points): 25 s on 16 vCPUs (AMD EPYC).", "Together these used 27 vCPU-minutes."]}}